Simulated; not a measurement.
{"material": "amorphous SiO₂/largely crystalline HfO₂ with an oxide layer of Ag", "family": "dipole layers between amorphous silica and largely crystalline hafnia", "design": {"dopant": "Ag", "codopant": null, "share": 50}, "added_cations_1e14_per_cm2": {"Ag": 7.26}, "method": "Learned potentials made this structure. NEP89 quenched the two films, and PET-MAD relaxed them, and then, with every mass set to 25 u, melted the middle of the stack at 5000 K, held it at 3200 K for 4.5 ps, cooled it to 1400 K in 9 ps and then to 100 K, and relaxed it. r²SCAN in our DFT code at 500 eV (PAW, Γ point, dipole correction) then relaxed it for up to 12 steps, towards 0.12 eV/Å. Atoms tagged 0 stayed where the potentials put them, and those tagged 2 moved as one body. The undoped stacks' and crystalline oxides' values were calculated beforehand in our DFT code, with the same PAW files. A threshold shift is the vacuum step of a blank, which is the same stack with a layer of HfO₂, less this stack's.", "check_against_measurements": {"summary": "This method missed its check against measured shifts twice. At first, against the stack with no layer, only three of La, Al, Y, Mg and Sc had the right sign, where four were asked. The blank was brought in after that, and Ti, Ta, Sr and three lanthanides were tried, the last with Y standing in for them in the melt. Differences between layers were then 0.32 V off (root mean square), where 0.25 was allowed and predicting no change gives 0.44. Against the blank, ten of the 11 shifts were too negative, and two of the three measured as positive weren't reproduced. The most negative shift was about twice the largest reported for it, and for the four new elements with negative measured shifts, differences were no better than predicting none. So the check supports a large change's direction, and not its size. Most measured doses are unknown, and two values are inferred from abstracts. The other elements, and the gap, thickness and energy, are unchecked.", "properties": {"threshold shift": {"bar": "missed, with differences between layers 0.32 V off, where 0.25 was allowed and predicting no change gives 0.44, and two of three measured positive shifts not reproduced", "least_change_taken_as_resolved": "0.75 V"}}}, "limits": "There is no silicon channel, gate metal or fixed charge, and the layer was put at the interface by hand. The potentials have no explicit long-range electrostatics. PET-MAD's energies favour large dipoles more than r²SCAN's do, so it probably exaggerates differences between layers. The slab's free faces can set its gap. The melt's height is fixed by an assumed volume for each oxide, which the added thickness mostly repeats.", "zero_of_the_shifts": "The blank only adds HfO₂ to HfO₂, which should shift nothing, yet its vacuum step lies 0.26 ± 0.05 V from that of the stack with no layer, for an unknown cause. So the zero of these shifts is unsure by about that much, and those from the blank were mostly more negative than the measured ones.", "cells": 121, "threshold_shift_V": {"mean": -0.943, "standard_error": 0.082}, "added_thickness_angstrom": {"mean": 1.907, "standard_error": 0.027}, "slab_gap_r2SCAN_plus_HSE06_opening_eV": {"mean": 3.003, "standard_error": 0.059}, "energy_per_cation_from_crystalline_oxide_eV": {"mean": -0.014, "standard_error": 0.031}, "single_cells_shifts_V": [-0.05, -0.88, -0.81, -0.85, -1.0, 0.76, -2.9, -1.48, -1.6, -0.67, -0.46, -0.46, -3.01, -1.7, 0.06, 1.15, -2.4, -2.3, -0.5, -1.29, -0.94, -0.24, -0.76, -1.19, -1.16, -0.01, -2.07, -0.5, -0.72, 0.28, -1.27, -1.75, -0.46, 0.18, -1.17, -1.32, -1.19, -0.64, -0.96, -0.79, -1.58, -1.01, -1.96, -1.05, -0.05, -0.98, -1.74, -1.47, -1.75, -3.3, -0.98, 0.68, -0.03, -0.38, -1.64, -1.89, 0.02, -0.96, -0.02, -1.24, -0.56, -0.42, 0.17, -1.28, -0.22, -0.21, -1.75, -0.21, 1.29, -1.31, -2.03, -0.46, -1.34, -1.19, -0.39, -0.19, -0.88, -2.67, -0.47, -1.5, -1.27, 0.11, -0.36, -2.37, -1.64, -0.38, -1.38, -1.1, -1.52, -1.59, -1.11, -2.16, -0.02, -0.28, -1.91, -2.66, -0.55, 0.16, 0.18, -1.23, -0.15, -0.39, -0.58, -1.12, 0.06, -2.65, -1.62, 0.63, -1.23, -1.62, -2.07, -2.71, 0.91, -0.88, 0.56, 0.22, -0.85, -0.97, -1.54, -0.76, -2.2], "report": "Means over 121 cells, each ± its standard error. Learned potentials melted, quenched and relaxed them, and r²SCAN relaxed their middles further.\nLeft out: 4 because an atom of the melt reached an outer face; 3 because the gap was under 0.2 eV.\nThreshold shift from the blank: −0.94 ± 0.08 V. Single cells scatter by 0.91 V, with quartiles of −1.54, −0.96 and −0.36 V.\nThat is a dipole of −0.34 ± 0.03 D for each added cation, counted positive where the hafnia's side is positive.\nFrom the stack with no layer, the shift would be −0.67 ± 0.08 V. The check against measurements didn't settle which zero is better.\nFormal ionic charges on the same atoms, with no electronic screening, would give −2.19 ± 0.34 V from the blank.\nIn 4 of the cells, HSE06 at fixed atoms moves the shift by −0.03 ± 0.01 V. That isn't included.\nNo measured shift was compared for Ag.\nAg: effective coordination number 2.8, with Ag–O bonds of 2.26 Å. Of its oxygens, 53% also bind Si and 61% Hf. Its depths have a standard deviation of 1.9 Å.\nAgainst the stack with no layer, Si–O–Si bridges change by −0.1 ± 0.2 a cell, and oxygens on just one Si by +0.4 ± 0.4. Against the blank, whose HfO₂ itself opens about two bridges, they change by +1.9 ± 0.2 and −3.7 ± 0.4.\nThickness added to the stack with no layer: +1.91 ± 0.03 Å. The melt was held 1.99 Å taller, by an assumed 27.4 Å³ for each added cation with its oxygen, so this thickness mostly repeats an input.\nGap of the whole slab: 3.00 ± 0.06 eV, against 5.09 in the blank. It is r²SCAN's mean of 1.85 eV, plus the 1.15 eV that HSE06 adds in 4 of the cells.\nIn r²SCAN the highest filled state lies 52% on Ag, 44% on O, with 4% in the two unmelted outer layers. In r²SCAN the lowest empty state lies 54% on Ag, 39% on O, with 3% in the two unmelted outer layers. A state's shares are as our DFT code divides it among the atoms, and another division would give other shares.\nEnergy to take in a cation from Ag₂O (space group 224, relaxed in r²SCAN in VASP): −0.01 ± 0.03 eV. It includes what the fast quench leaves in the glass.\nr²SCAN's root mean square force on the melted atoms was 0.24 eV/Å before it relaxed them. The largest force left in a cell has a median of 0.10 eV/Å, and is at most 1.45.", "run_times": ["melt and quench of 2 cells with the learned potential PET-MAD, 64 runs (156 atoms): 2,082 to 5,046 s each on 4 vCPUs (AMD EPYC, Intel Xeon).", "r²SCAN relaxation in our DFT code, 124 runs (156 atoms): 103 to 966 s each on 16 vCPUs (AMD EPYC, Intel Xeon).", "HSE06 single point in our DFT code, 4 runs (156 atoms): 426 to 676 s each on 16 vCPUs (AMD EPYC, Intel Xeon)."]}